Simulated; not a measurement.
{"formula": "SrMgF4", "space_group": "Cmcm", "property": "Bader charges", "method": {"name": "r²SCAN, with Bader's analysis of the density", "program": "our DFT code", "known_error": "In our tests on over 100 crystals, our DFT code's and VASP's mean charges of an element differed by 0.01 e in the median, and by about 0.3 e at most, in perchlorates, where our DFT code's match a calculation with all the electrons."}, "notes": ["A Bader charge is not an oxidation state: in a salt it's usually smaller, and in an alloy it also counts how the atoms share the space.", "Our own script averages the atoms' charges, and gives any maximum of the density on a bond between two like atoms of a non-metal or metalloid to those atoms.", "The remaining notes are on the crystal's structure and ground state.", "A real form can lie above another if it is made at high pressure or temperature. DFT can also misrank two forms, as r²SCAN puts rutile above anatase, and hcp Co above bcc.", "The gap of a halide in r²SCAN is typically 25 to 35% too narrow, by our tests."], "caution": "The crystal's structure or ground state is in some doubt; see the notes after the results.", "values": {"mean_charges_e": {"Sr": 1.75, "Mg": 1.79, "F": -0.88}, "mean_basin_volumes_Å3": {"Sr": 17.6, "Mg": 4.3, "F": 14.8}}, "structure": {"cell": {"a": 4.031, "b": 14.581, "c": 5.511}, "sites": [["Sr", "4c", 0, 0.3358, 0.25], ["Mg", "4c", 0, 0.0904, 0.25], ["F", "4a", 0, 0, 0], ["F", "4c", 0, 0.6, 0.25], ["F", "8f", 0, 0.1873, 0.0014]], "relaxed_in": "r²SCAN", "starting_structure": "a calculated one from the Materials Project"}, "ground_state": {"method": "r²SCAN", "program": "our DFT code", "energy_above_hull_meV_per_atom": 54, "magnetic_order": "none"}, "notes_on_the_results": {"notes": ["The remaining notes are on the crystal's structure and ground state.", "Another structure of this formula, a measured one (COD 2012071) in space group P2_1, lies 38 meV per atom below the crystal."]}, "run_times": {"this_property": ["Our DFT code, r²SCAN single point with Bader charges (12 atoms, 240 k-points): 12 s on 4 vCPUs (AMD EPYC)."]}}